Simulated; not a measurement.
{"material": "CuSn with Ni on 3 of 10 Cu sites and Al on 5 of 10 Sn sites", "family": "alloyed compounds of solder joints and wire bonds", "design": {"compound": "CuSn", "pad_additive": "Ni", "pad_percent": 30, "solder_additive": "Al", "solder_percent": 50}, "formula": "Cu7Ni3Sn5Al5", "started_from": "a structure of the plain compound from a list of calculated crystals, which a learned potential may have relaxed", "space_group_of_that_start": "P6_3/mmc", "method": "r²SCAN, at 0 K, with the cell and atoms relaxed and without spin–orbit coupling", "check_against_measurements": {"summary": "For plain compounds the change of volume passed its check against diffraction, where differences between two missed by 1.6 percentage points (root mean square, 106 crystals), or 2.1 for those of Fe and Co (19). So did an additive's effect on it in alloys without Fe or Co, missing by 0.8 in 10 series. The heat was compared with calorimetry on 52 crystals, and on 11 additions, whose effects it missed by 3.7 kJ for each mole of atoms, against a bar of 2.5, and the energy above rivals is unchecked.", "properties": {"change of volume": {"bar": "missed, with an error in an additive's effect of 1.01 percentage points in alloys with Fe or Co, the only ones that missed, against a bar of 1 and 1.7 for predicting no change", "least_change_taken_as_resolved": "2.2 percentage points"}, "heat of reaction": {"bar": "missed, with an error in a change of 11 kJ for each mole of atoms, against a bar of 8 and 27 for predicting no change", "least_change_taken_as_resolved": "11.1 kJ/mol of atoms"}}}, "warnings": "The compound is in the lowest of the ordered structures that were tried, which isn't always the one that is known, and it may form only when hot or under pressure. Most measured compounds of Cu, Ni, Fe and Co give out more heat than is calculated, so a positive heat needn't mean that one doesn't form. The rivals are the elements and a list of binary compounds, calculated in the same way, with no solid solutions or ternary compounds. Phonons aren't tested.", "volume_change_on_forming_from_the_solid_elements_percent": -3.18, "heat_of_formation_kJ_per_mole_of_atoms": -11.63, "energy_above_its_rivals_kJ_per_mole_of_atoms": 16.43, "rivals_lowest_mixture_by_shares_of_the_atoms": {"Sn": 0.013, "Cu9Al4": 0.163, "CuSn": 0.475, "Ni3Al4": 0.35}, "largest_move_of_an_atom_on_relaxing_angstrom": 0.44, "largest_strain_of_the_cells_shape_percent": 12.7, "passes_the_test_of_stability": false, "test_of_stability": "On relaxing, no atom moves by over 0.6 Å and the cell's shape strains by at most 12%. The crystal also lies at most 5 kJ for each mole of atoms above its rivals, or, if the compound without additives already lies above its own rivals, at most 5 kJ more than that.", "volume_cubic_angstrom_per_atom": 15.927, "density_g_per_cm3": 7.034, "structure_before_relaxing": {"cell_angstrom": [[6.1728, 0.0, 0.0], [-0.0, 6.7939, 0.0], [-0.0585, -3.397, 7.5718]], "symbols": ["Cu", "Cu", "Al", "Sn", "Cu", "Ni", "Sn", "Al", "Cu", "Ni", "Al", "Sn", "Cu", "Cu", "Al", "Sn", "Cu", "Ni", "Sn", "Al"], "fractional_positions": [[0.2, 0.4, 0.8], [0.5, 0.5, 0.0], [0.55, 0.51667, 0.7], [0.85, 0.28333, 0.9], [0.4, 0.8, 0.6], [0.7, 0.9, 0.8], [0.75, 0.91667, 0.5], [0.05, 0.68333, 0.7], [0.0, 0.0, 0.0], [0.3, 0.1, 0.2], [0.35, 0.11667, 0.9], [0.65, 0.88333, 0.1], [0.6, 0.2, 0.4], [0.9, 0.3, 0.6], [0.95, 0.31667, 0.3], [0.25, 0.08333, 0.5], [0.8, 0.6, 0.2], [0.1, 0.7, 0.4], [0.15, 0.71667, 0.1], [0.45, 0.48333, 0.3]]}, "structure_after_relaxing": {"cell_angstrom": [[6.4525, -0.4088, 0.0009], [-0.4421, 6.3174, 0.5058], [0.191, -2.6364, 7.6382]], "symbols": ["Cu", "Cu", "Al", "Sn", "Cu", "Ni", "Sn", "Al", "Cu", "Ni", "Al", "Sn", "Cu", "Cu", "Al", "Sn", "Cu", "Ni", "Sn", "Al"], "fractional_positions": [[0.21831, 0.42259, 0.78674], [0.47952, 0.46809, 0.01409], [0.58545, 0.49759, 0.68793], [0.82994, 0.30365, 0.89804], [0.37906, 0.76856, 0.61896], [0.69167, 0.88891, 0.802], [0.76087, 0.90331, 0.49297], [0.01374, 0.72761, 0.72619], [0.01002, 0.00897, -0.00738], [0.31862, 0.12798, 0.1822], [0.37083, 0.07956, 0.87254], [0.63225, 0.89712, 0.11499], [0.62823, 0.24231, 0.38278], [0.92345, 0.34024, 0.57804], [1.00103, 0.28866, 0.26629], [0.25055, 0.09245, 0.50063], [0.77022, 0.55997, 0.22287], [0.08023, 0.66907, 0.41952], [0.15661, 0.70572, 0.10609], [0.39952, 0.50787, 0.33454]]}, "additives_sites": "One ordered arrangement, the lowest that the learned potential PET-MAD found on relaxing candidates. It also gave the starting volume.", "run_times": ["search of arrangements with the learned potential PET-MAD (20 atoms): 97 s on 16 vCPUs (AMD EPYC).", "r²SCAN relaxation of the cell, 2 runs (20 atoms): 2,394 to 3,973 s each on 16 vCPUs (Intel Xeon).", "r²SCAN bands in the DFT code (20 atoms): 105 s on 16 vCPUs (AMD EPYC)."]}